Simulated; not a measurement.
{"formula": "Na5TaO5", "space_group": "C2/c", "property": "lattice thermal conductivity", "of": {"temperature_K": 300}, "method": {"name": "the phonons' Boltzmann equation with three-phonon, four-phonon and isotope scattering, and wave-like tunnelling between branches, on forces from r²SCAN", "program": "Our DFT code, phono3py 4.13 and FourPhonon 1.3, with our own scripts for the force constants", "known_error": "In our test of r²SCAN near 300 K on 44 crystals that are bonded in three dimensions, it lay typically 13% above single crystals' measured values and 50% above polycrystals', and one in ten was off by a factor of 2."}, "notes": ["The crystal is taken as perfectly ordered, and any mixing of its elements on one kind of site, as in a solid solution, would usually lower the conductivity, and greatly if their masses differ widely.", "The conductivity is a mean over directions, for the perfect lattice as it is at 0 K, whether or not that survives to this temperature.", "The force constants were fitted to the forces in 70 randomly displaced supercells, with Born charges found by perturbation theory in our DFT code with r²SCAN.", "The strongest bonds set the cubic forces' share, which says little of a loosely held atom.", "The carriers' medians are weighted by the heat that each mode carries, and that of the free path needn't be the product of the other two. These medians follow whichever modes still carry the heat, so more scattering can raise them.", "Branches are counted from the lowest at each wavevector.", "The phonons' mesh has 350 wavevectors, and a listed mode's share of the heat is that of all its equivalent wavevectors together. The modes nearest Γ also stand for the longer waves that the mesh misses, so their shares, and those of the lowest frequencies, depend on the mesh.", "Tunnelling between branches is in the conductivity, and is left out of the shares of the heat and of the medians.", "An element's sites are numbered in the order in which the structure lists them.", "Wavevectors q are in the reciprocal axes of the conventional cell.", "The values leave out spin–orbit coupling.", "The remaining notes are on the crystal's structure and ground state.", "In a wide-gap oxide of Ti, V, Nb, Ta, Mo or W, the gap in r²SCAN is typically 0 to 15% below the measured edge of absorption, by our tests."], "structure": {"cell": {"a": 6.264, "b": 10.199, "c": 9.984, "beta": 106.72}, "sites": [["Na", "4e", 0, 0.1699, 0.25], ["Na", "8f", 0.166, 0.3413, 0.0786], ["Na", "8f", 0.1705, 0.1147, 0.5492], ["Ta", "4e", 0, 0.5922, 0.25], ["O", "4e", 0, 0.4067, 0.25], ["O", "8f", 0.1318, 0.3286, 0.6182], ["O", "8f", 0.2033, 0.1068, 0.1047]], "relaxed_in": "r²SCAN", "starting_structure": "a calculated one from the Materials Project"}, "values": {"conductivity_W_per_m_K": 3.1, "conductivity_by_axis_W_per_m_K": {"a": 3.5, "b": 2.6, "c": 2.9}, "principal_conductivities_W_per_m_K": [2.6, 2.9, 3.7], "isotopically_pure_conductivity_W_per_m_K": 3.1, "conductivity_in_100_nm_grains_W_per_m_K": 2.4, "conductivity_by_axis_within_one_100_nm_grain_W_per_m_K": {"a": 2.7, "b": 2.0, "c": 2.3}, "frequency_below_which_heat_is_carried_in_100_nm_grains_cm-1": {"50%": 66, "90%": 266}, "percent_of_heat_by_the_lowest_three_branches_in_100_nm_grains": 63, "lattice_thermal_diffusivity_mm2_per_s": 1.2, "isochoric_heat_capacity_MJ_per_m3_K": 2.46, "heat_carriers": {"median_free_path_nm": 21, "median_speed_km_per_s": 2.7, "median_lifetime_ps": 6.8, "percent_of_heat_capacity_that_carries_half_the_heat": 0.78}, "frequency_below_which_heat_is_carried_cm-1": {"50%": 53, "90%": 204}, "percent_of_heat_by_frequency_cm-1": {"0 to 50": 47, "50 to 100": 35, "100 to 150": 5, "150 to 200": 3, "200 to 250": 2, "250 to 300": 1, "300 to 350": 1, "350 to 400": 1, "400 to 450": 0, "over 450": 5}, "percent_of_heat_by_branch": {"1": 27, "2": 25, "3": 20, "4": 5, "5": 5, "6": 2, "7 to 66": 16}, "modes_that_carry_the_most_heat": [{"branch": 2, "at": "q = (0, 1/5, 0)", "equivalent_wavevectors": 2, "frequency_cm-1": 21, "speed_km_per_s": 3.2, "lifetime_ps": 82, "percent_of_heat": 4.1}, {"branch": 1, "at": "q = (0, 0, 1/5)", "equivalent_wavevectors": 2, "frequency_cm-1": 20, "speed_km_per_s": 3.0, "lifetime_ps": 76, "percent_of_heat": 3.7}, {"branch": 1, "at": "q = (1/7, 0, 0)", "equivalent_wavevectors": 2, "frequency_cm-1": 24, "speed_km_per_s": 3.1, "lifetime_ps": 48, "percent_of_heat": 2.8}, {"branch": 3, "at": "q = (0, 0, 1/5)", "equivalent_wavevectors": 2, "frequency_cm-1": 34, "speed_km_per_s": 4.7, "lifetime_ps": 19, "percent_of_heat": 2.2}, {"branch": 3, "at": "q = (0, 1/5, 1/5)", "equivalent_wavevectors": 4, "frequency_cm-1": 49, "speed_km_per_s": 4.8, "lifetime_ps": 10.0, "percent_of_heat": 2.1}, {"branch": 1, "at": "q = (0, 1/5, 0)", "equivalent_wavevectors": 2, "frequency_cm-1": 16, "speed_km_per_s": 2.4, "lifetime_ps": 64, "percent_of_heat": 1.9}, {"branch": 3, "at": "q = (1/7, 1/5, 0)", "equivalent_wavevectors": 4, "frequency_cm-1": 54, "speed_km_per_s": 5.0, "lifetime_ps": 7.3, "percent_of_heat": 1.7}, {"branch": 1, "at": "q = (1/7, 0, −1/5)", "equivalent_wavevectors": 2, "frequency_cm-1": 23, "speed_km_per_s": 2.7, "lifetime_ps": 42, "percent_of_heat": 1.7}], "heat_capacity_weighted_anharmonic_linewidth_percent_of_frequency": 3.3, "cubic_forces_at_classical_thermal_displacements_percent_of_harmonic": 19, "four_phonon_percent_of_heat_carrying_phonons_scattering": 8, "tunnelling_percent_of_conductivity": 15}, "ground_state": {"method": "r²SCAN", "program": "our DFT code", "energy_above_hull_meV_per_atom": 0, "magnetic_order": "none"}, "notes_on_the_results": {"notes": ["The direction of the lowest principal value lies along b.", "The conductivity would be 7% higher without four-phonon scattering, and unchanged in the relaxation-time approximation.", "Our own correction for the longest sound waves, which phono3py's mesh samples poorly, gives 13% of the conductivity.", "The grains' walls are taken to scatter every phonon. The conductivity in grains includes 0.46 W/(m K) of tunnelling, which was calculated again with the walls' scattering added to the modes' widths. The values by axis within one grain include tunnelling.", "Tunnelling isn't calculated again for the mean values without four-phonon scattering and with one isotope of each element, but is held at 0.45 W/(m K).", "By the fitted force constants, the lowest optical mode at Γ is 82 cm⁻¹, with 60% of its kinetic energy on Ta, 22% on O and 18% on Na; and the lowest mode of the waves that double the cell, at q = (0, 0, 1/2), is 50 cm⁻¹, with 51% of its kinetic energy on Ta, 28% on Na (12% on Na3 and 10% on Na2) and 21% on O. A mode can be low because its atoms are heavy, so these shares needn't show which atom is held most loosely.", "A separate calculation of its harmonic spectrum, by frozen waves, found no imaginary mode at its own wavevectors.", "The remaining notes are on the crystal's structure and ground state.", "An estimate puts this formula's other structure higher. It rests on a stored DFT result in ABINIT's r²SCAN, shifted by a fit to the scale of our DFT code's r²SCAN. Only the shift depends on a structure that a learned potential relaxed."]}, "run_times": {"this_property": ["Drawing of randomly displaced supercells: 3 s on 4 vCPUs (AMD EPYC).", "Our DFT code, r²SCAN single point, 64 runs: from 7 s (110 atoms, 2 k-points) to 28 s (110 atoms, 4 k-points) on 16 vCPUs, summing to 13 min.", "Our DFT code, r²SCAN single point, 10 runs: from 16 s to 26 s (both of those: 66 atoms, 4 k-points) on 4 vCPUs (AMD EPYC), summing to 3.8 min.", "Our DFT code, r²SCAN DFPT permittivity and Born charges with their ground state (22 atoms, 45 k-points, further k-points of its own for the field's response): 19 s on 16 vCPUs (AMD EPYC).", "phono3py and FourPhonon, phonon Boltzmann transport with three-phonon scattering and randomly sampled four-phonon processes, after a fit of force constants to given forces (22 atoms, 350 three-phonon q-points): 7.6 min on 16 vCPUs (AMD EPYC).", "Together these used 5.8 vCPU-hours."]}}